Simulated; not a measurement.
{"formula": "Zn2As2O7", "space_group": "C2/c", "property": "point defect", "of": {"defect": "Mo on As's site", "site": ["As", "8f", 0.0684, 0.4832, 0.8679]}, "method": {"name": "HSE06 supercell at one k-point, with the atoms held where r²SCAN left them after a search in PBEsol, and corrected for its size", "program": "VASP 6.6.1, with our DFT code for the band gap and the permittivities, and pydefect 0.10.1 for the correction"}, "notes": ["Only the nearest neighbours are listed, so longer bonds may be left out.", "The remaining notes are on the crystal's structure and ground state.", "The gap in r²SCAN is typically 20 to 30% too narrow, by our tests."], "caution": "Some of these results are doubtful; see the notes after them.", "structure": {"cell": {"a": 20.171, "b": 8.422, "c": 9.659, "beta": 100.04}, "sites": [["Zn", "8f", 0.0158, 0.1853, 0.0377], ["Zn", "8f", 0.164, 0.3152, 0.1651], ["Zn", "8f", 0.1845, 0.3136, 0.7078], ["As", "8f", 0.0684, 0.4832, 0.8679], ["As", "8f", 0.0984, 0.0017, 0.3135], ["As", "8f", 0.2408, 0.0186, 0.539], ["O", "4e", 0, 0.5942, 0.25], ["O", "8f", 0.0315, 0.0123, 0.8956], ["O", "8f", 0.0517, 0.3473, 0.4411], ["O", "8f", 0.0861, 0.3337, 0.984], ["O", "8f", 0.0925, 0.1597, 0.2056], ["O", "8f", 0.1159, 0.1611, 0.7331], ["O", "8f", 0.1306, 0.4986, 0.7728], ["O", "8f", 0.1603, 0.0617, 0.4535], ["O", "8f", 0.2071, 0.4916, 0.5785], ["O", "8f", 0.2372, 0.1544, 0.1243], ["O", "8f", 0.2443, 0.3263, 0.3517]], "relaxed_in": "r²SCAN", "starting_structure": "a measured one from the Crystallography Open Database"}, "values": {"host_band_gap_eV": 4.19, "stable_charges": [1, -1], "further_charges_may_be_stable": true, "transition_levels": [{"charges": "+1/-1", "above_valence_band_eV": 3.42, "below_conduction_band_eV": 0.77}]}, "ground_state": {"method": "r²SCAN", "program": "our DFT code", "energy_above_hull_meV_per_atom": 0, "magnetic_order": "none"}, "notes_on_the_results": {"notes": ["Charges from +1 to −1 were calculated, in a supercell of 66 atoms whose images lie 8.4 Å apart. There, at one mean-value k-point, away from Γ, VASP relaxed 13 defect structures with PBEsol, and then, with r²SCAN, the best at each charge that the defect held. A relaxation stops, often at its first step in the second functional, once it is predicted to gain under 4 meV more in the first or 8 meV in the second, and that gain is counted. One that runs out of steps may have up to 50 meV left. The size correction (after Kumagai and Oba) uses a static permittivity of 8.3 to 11.3 by axis. Of three sites it is on the one that is lowest at a charge of +1, by 0.15 and 0.21 eV in PBEsol. Its other charges were started only there, and on another site its levels may differ.", "VASP then ran HSE06 on three of the defect's structures and on the perfect cell, with the atoms held. Those are the states that were stable in r²SCAN or might become so, with any other spin that lay lowest in PBEsol but that neither of the two could hold, and the hybrid hasn't tested any other charge. The valence-band top is the perfect cell's highest level, moved by r²SCAN's step from its k-point to the true top, and the gap of 4.2 eV is HSE06's by our DFT code.", "As the Fermi level rises through the gap, the defect's charge goes from +1 to −1. (+1/−1) lies 3.42 eV above the valence-band top and 0.77 eV below the conduction-band bottom. It takes more than one electron at once, but there the charge 0 lies 0.08 eV higher, so near that a negative U isn't shown.", "Counting from the valence-band top, the study from r²SCAN's energies, in the same gap, has (+1/0) at 3.20 eV; (0/−1) at 3.37 eV. That study's energy at a charge of 0 isn't plain r²SCAN's, whose self-interaction tends to spread a carrier. The trapped electron's energy is taken from its orbital, as calculated in the same structure without that carrier.", "At a charge of +1, it has 4 O at 1.74 to 1.83 Å, where As had 4 O at 1.65 to 1.75 Å. At a charge of −1, it has 5 O at 1.77 to 2.02 Å, where As had 4 O at 1.65 to 1.75 Å, and one O atom has moved 1.7 Å towards the defect's site.", "At a charge of +1, HSE06 leaves a force of 1.2 eV/Å, net of any in the perfect cell, on an atom, so that state might gain up to some tenths of an eV by relaxing. With self-interaction taken out, the study in r²SCAN traps an electron 0.99 eV from the conduction-band bottom, at a charge of 0. Methods can differ by half an eV or more on such a carrier, even on one structure.", "Where Mo has a partly filled d or f shell, its levels are less sure, since its structures and spins come from semilocal functionals, and a hybrid too can misplace such a shell. At a charge of −1 the extra electrons spread widely from each of the search's usual starting structures that settled in PBEsol, whose conduction band lies too low. So four distorted starting structures were relaxed again at a k-point where that band lies 0.87 eV higher. The lowest structure that kept those electrons localised was relaxed in r²SCAN at the usual k-point, and kept them there too.", "HSE06 often makes so wide a gap too narrow, by a few tenths of an eV or, in the widest, by over 2 eV, so levels may lie further from one edge or both than is given, and one just inside the true gap may be missed."], "on_the_method": {"known_error": "Twenty donors' levels were 0.13 eV from measured ones on average, but the eight deeper than 0.1 eV were 0.3 off and the worst 1.2."}}, "run_times": {"this_property": ["Our DFT code, r²SCAN single point (66 atoms, 15 k-points): 12 s on 16 vCPUs (AMD EPYC).", "Our DFT code, HSE06 single point with band energies (66 atoms, 9 k-points, bands at 1 k-point): 3.9 min on 32 vCPUs (AMD EPYC).", "Our DFT code, r²SCAN single point with band energies (66 atoms, 30 k-points, bands at 4 k-points): 25 s on 16 vCPUs (AMD EPYC).", "Our DFT code, r²SCAN DFPT Γ-point phonons, permittivity and Born charges with their ground state (66 atoms, 30 k-points, further k-points of its own for the field's response): 12 min on 16 vCPUs (AMD EPYC).", "pydefect, finite-size charge corrections, 23 runs: 2 to 4 s each on 4 vCPUs, summing to 65 s.", "Its runs, timed or not, include those on the perfect crystal, and the semilocal search for the defect's structures."]}}